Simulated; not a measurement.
{"material": "amorphous SiO₂/largely crystalline HfO₂ with an oxide layer of 75% Tc and 25% Na", "family": "dipole layers between amorphous silica and largely crystalline hafnia", "design": {"dopant": "Na", "codopant": "Tc", "share": 75}, "added_cations_1e14_per_cm2": {"Na": 1.81, "Tc": 5.44}, "method": "Learned potentials made this structure. NEP89 quenched the two films, and PET-MAD relaxed them, and then, with every mass set to 25 u, melted the middle of the stack at 5000 K, held it at 3200 K for 4.5 ps, cooled it to 1400 K in 9 ps and then to 100 K, and relaxed it. r²SCAN at 500 eV (PAW, Γ point, dipole correction) then relaxed it for up to 12 steps, towards 0.12 eV/Å. Atoms tagged 0 stayed where the potentials put them, and those tagged 2 moved as one body. The undoped stacks' and crystalline oxides' values were calculated beforehand in the DFT code, with the same PAW files. A threshold shift is the vacuum step of a blank, which is the same stack with a layer of HfO₂, less this stack's. In trials with Tc alone, no chain of bonds joined the silica to the hafnia in 8 of 11 cells. The shift of such a cell is that of two separate faces with the oxide between them, and not of a bonded gate stack.", "check_against_measurements": "This method missed its check: for six elements, differences between mean shifts were 0.32 V off, where 0.25 was allowed and predicting no change gives 0.44. That supports a large change's direction, and not its size. The other quantities are unchecked. No measured shift was compared for Na. No measured shift was compared for Tc.", "limits": "There is no silicon channel, gate metal or fixed charge, and the layer was put at the interface by hand. The potentials have no explicit long-range electrostatics. PET-MAD's energies favour large dipoles more than r²SCAN's do, so it probably exaggerates differences between layers. The slab's free faces can set its gap. The melt's height is fixed by an assumed volume for each oxide, which the added thickness mostly repeats.", "note": "This is one small glass. Its step scatters from glass to glass by 0.6 to 1.2 V, depending on the layer, so only the mean of many is a prediction. A state's shares are as the DFT code divides it among the atoms, and another division would give other shares.", "zero_of_the_shifts": "The blank only adds HfO₂ to HfO₂, which should shift nothing, yet its vacuum step lies 0.26 ± 0.05 V from that of the stack with no layer, for an unknown cause. So the zero of these shifts is unsure by about that much, and those from the blank were mostly more negative than the measured ones.", "r2SCAN": {"vacuum_step_hafnia_less_silica_eV": 1.888, "slab_gap_eV": 0.272, "highest_filled_state_shares": {"O": 0.91, "Si": 0.0, "Hf": 0.05, "Tc": 0.04, "Na": 0.0}, "lowest_empty_state_shares": {"O": 0.51, "Si": 0.01, "Hf": 0.0, "Tc": 0.48, "Na": 0.0}, "threshold_shift_V": -2.895, "largest_force_left_eV_per_angstrom": 0.369, "dopants": {"Na": {"effective_coordination_number": 3.7, "oxygen_bond_angstrom": 2.304, "share_of_its_oxygens_on_Si": 0.0, "share_of_its_oxygens_on_Hf": 0.62}, "Tc": {"effective_coordination_number": 4.09, "oxygen_bond_angstrom": 1.735, "share_of_its_oxygens_on_Si": 0.07, "share_of_its_oxygens_on_Hf": 0.41}}, "Si_O_Si_bridges": 47, "oxygens_on_one_Si": 2, "O_O_bonds": 0}, "structure_from_the_learned_potentials": {"cell_angstrom": [10.5, 10.5, 31.0], "elements": "O Si O Si O O O O O O Si O Si O O O O Si O Si O O O Si O O Si O O O O Si Si Si O O Si O Si O O O O O O O Si Si Si O Si O Si Si O Si O O O O Si O Si Si O O O O O O Si O O Hf O O Hf Hf Hf Hf O Hf O O Hf O Hf Hf Hf Hf O Hf O O O Hf O O Hf Hf O O O O O O O O O O O Hf Hf O O O O O Hf O Hf Hf O Hf Hf O O O Hf O O O O O O O Hf O O O O O O O O O O O O O O O O O O O O Tc O O O O O Tc Na Tc O O Tc Tc Na Tc O O", "tags": "011100111010010010100100011001100000111000110001110100000111101111111011211212222112122221111221122112222122121211212221211211122221121111121211111111111111111111111111111111", "positions_angstrom": [[3.092, 1.121, 7.441], [0.097, 9.556, 10.043], [5.417, 6.072, 9.528], [5.989, 9.676, 10.707], [2.183, 6.984, 5.649], [3.866, 6.94, 7.69], [2.456, 1.635, 9.79], [9.825, 8.447, 9.164], [2.568, 2.942, 14.336], [9.058, 6.115, 8.359], [3.322, 0.886, 10.99], [5.565, 9.463, 7.282], [1.804, 0.98, 8.406], [10.072, 6.18, 10.525], [3.583, 2.873, 5.626], [0.832, 9.074, 6.288], [9.872, 2.932, 10.176], [8.568, 6.41, 6.848], [1.404, 10.057, 9.236], [7.041, 9.083, 7.844], [3.903, 4.361, 7.924], [0.555, 8.772, 11.393], [1.005, 6.893, 7.961], [4.42, 4.039, 6.409], [9.868, 6.897, 5.959], [5.457, 8.244, 11.259], [8.247, 0.85, 11.202], [9.535, 0.22, 5.28], [8.294, 2.97, 7.909], [0.866, 2.78, 12.336], [4.751, 0.235, 10.499], [8.001, 0.454, 5.812], [0.483, 0.132, 6.014], [3.167, 1.306, 5.835], [6.786, 10.088, 5.075], [8.024, 4.979, 6.226], [3.19, 6.002, 11.678], [7.432, 6.48, 11.39], [8.661, 5.45, 11.026], [7.524, 7.674, 7.09], [7.779, 2.079, 5.634], [0.487, 0.898, 7.461], [6.879, 9.182, 9.433], [7.593, 6.772, 14.509], [7.997, 10.326, 7.342], [5.934, 3.531, 6.616], [3.774, 6.914, 6.046], [8.375, 3.04, 9.49], [2.38, 3.139, 12.724], [3.457, 2.15, 12.024], [7.532, 3.424, 6.558], [4.804, 5.964, 12.027], [3.947, 5.738, 8.797], [5.308, 9.598, 5.685], [4.627, 8.132, 5.334], [0.841, 7.464, 6.437], [4.285, 0.281, 5.268], [7.518, 1.801, 10.096], [7.093, 10.338, 11.72], [9.51, 0.141, 10.485], [9.869, 3.021, 11.833], [4.343, 5.45, 5.581], [10.254, 6.895, 9.057], [5.864, 6.679, 10.973], [7.842, 4.465, 10.018], [2.622, 7.417, 12.244], [2.583, 4.72, 12.43], [2.923, 5.83, 10.067], [8.883, 1.821, 12.351], [1.712, 0.873, 5.203], [1.841, 8.848, 12.346], [9.233, 4.48, 12.22], [3.74, 3.088, 23.919], [9.17, 3.179, 21.83], [2.213, 0.505, 21.976], [8.941, 8.334, 25.873], [9.314, 6.826, 18.517], [10.238, 3.083, 25.501], [2.326, 8.336, 24.4], [4.99, 3.084, 25.503], [6.461, 10.084, 24.111], [1.469, 8.256, 20.273], [3.033, 9.401, 19.973], [8.99, 6.583, 23.916], [9.49, 9.907, 21.923], [8.94, 1.336, 25.873], [10.237, 6.583, 25.501], [10.239, 10.082, 25.502], [7.574, 1.334, 24.398], [6.598, 1.344, 20.459], [2.636, 8.331, 22.284], [4.25, 3.368, 21.372], [8.919, 4.447, 15.156], [8.99, 10.082, 23.916], [3.692, 8.336, 25.877], [6.82, 8.363, 20.432], [8.01, 6.624, 20.127], [3.691, 4.84, 25.877], [2.325, 4.837, 24.402], [1.498, 4.765, 20.652], [5.711, 10.061, 20.192], [0.882, 4.834, 25.924], [3.691, 1.337, 25.876], [8.941, 4.835, 25.874], [1.212, 6.586, 24.112], [10.086, 9.786, 16.354], [8.991, 3.084, 23.915], [6.134, 8.333, 25.921], [2.026, 1.371, 19.304], [6.463, 3.083, 24.112], [0.155, 3.006, 20.225], [4.989, 10.083, 25.502], [3.909, 6.608, 21.846], [3.147, 4.018, 19.843], [6.133, 1.333, 25.924], [7.94, 4.818, 22.284], [1.212, 3.084, 24.114], [1.212, 10.086, 24.113], [7.576, 4.834, 24.398], [8.164, 3.288, 19.959], [2.324, 1.335, 24.402], [9.221, 6.402, 21.821], [5.181, 5.12, 21.606], [7.574, 8.334, 24.398], [4.069, 9.903, 21.592], [2.598, 5.055, 22.334], [7.93, 8.251, 22.263], [3.74, 10.085, 23.918], [4.988, 6.583, 25.502], [6.461, 6.583, 24.111], [3.741, 6.586, 23.917], [10.45, 4.763, 22.121], [0.389, 1.124, 14.508], [0.883, 8.334, 25.925], [4.381, 4.852, 15.482], [4.782, 1.34, 21.747], [9.307, 10.082, 18.595], [8.256, 9.85, 20.406], [0.001, 8.196, 21.78], [0.883, 1.333, 25.925], [10.256, 1.348, 22.074], [6.133, 4.832, 25.923], [2.142, 2.836, 21.61], [0.209, 10.318, 20.164], [2.874, 7.71, 17.686], [8.096, 8.496, 18.316], [9.83, 6.837, 16.338], [2.666, 10.167, 11.882], [7.702, 1.523, 22.16], [7.533, 5.841, 17.205], [2.565, 3.56, 17.138], [0.033, 6.211, 20.053], [0.137, 8.342, 18.652], [4.689, 9.802, 17.605], [2.213, 0.046, 16.162], [1.707, 5.491, 15.397], [5.188, 7.522, 16.261], [8.911, 2.933, 18.31], [1.34, 9.009, 13.906], [9.661, 4.535, 18.127], [5.612, 2.928, 19.958], [5.26, 8.161, 21.771], [7.933, 1.112, 18.799], [0.854, 10.208, 15.258], [5.32, 6.654, 14.262], [1.293, 1.488, 20.794], [5.418, 7.406, 19.092], [10.062, 1.72, 17.783], [4.52, 8.14, 17.708], [2.8, 4.238, 15.633], [6.349, 5.006, 19.589], [8.451, 5.953, 15.736], [2.574, 6.582, 20.286], [7.707, 3.082, 17.165]]}, "structure_after_r2SCAN": {"cell_angstrom": [10.5, 10.5, 31.0], "elements": "O Si O Si O O O O O O Si O Si O O O O Si O Si O O O Si O O Si O O O O Si Si Si O O Si O Si O O O O O O O Si Si Si O Si O Si Si O Si O O O O Si O Si Si O O O O O O Si O O Hf O O Hf Hf Hf Hf O Hf O O Hf O Hf Hf Hf Hf O Hf O O O Hf O O Hf Hf O O O O O O O O O O O Hf Hf O O O O O Hf O Hf Hf O Hf Hf O O O Hf O O O O O O O Hf O O O O O O O O O O O O O O O O O O O O Tc O O O O O Tc Na Tc O O Tc Tc Na Tc O O", "tags": "011100111010010010100100011001100000111000110001110100000111101111111011211212222112122221111221122112222122121211212221211211122221121111121211111111111111111111111111111111", "positions_angstrom": [[3.092, 1.121, 7.441], [0.127, 9.548, 10.048], [5.429, 6.096, 9.5], [6.011, 9.678, 10.703], [2.183, 6.984, 5.649], [3.866, 6.94, 7.69], [2.462, 1.646, 9.768], [9.844, 8.44, 9.171], [2.649, 2.886, 14.332], [9.058, 6.115, 8.359], [3.381, 0.934, 10.96], [5.565, 9.463, 7.282], [1.804, 0.98, 8.406], [10.089, 6.168, 10.521], [3.583, 2.873, 5.626], [0.832, 9.074, 6.288], [9.901, 2.924, 10.164], [8.568, 6.41, 6.848], [1.417, 10.05, 9.208], [7.041, 9.083, 7.844], [3.903, 4.361, 7.924], [0.632, 8.78, 11.381], [1.005, 6.893, 7.961], [4.42, 4.039, 6.409], [9.868, 6.897, 5.959], [5.47, 8.243, 11.223], [8.279, 0.84, 11.206], [9.535, 0.22, 5.28], [8.294, 2.97, 7.909], [0.934, 2.755, 12.3], [4.804, 0.265, 10.456], [8.001, 0.454, 5.812], [0.483, 0.132, 6.014], [3.167, 1.306, 5.835], [6.786, 10.088, 5.075], [8.024, 4.979, 6.226], [3.251, 5.966, 11.68], [7.452, 6.474, 11.378], [8.684, 5.441, 11.039], [7.524, 7.674, 7.09], [7.779, 2.079, 5.634], [0.487, 0.898, 7.461], [6.902, 9.181, 9.424], [8.572, 6.245, 14.254], [7.997, 10.326, 7.342], [5.934, 3.531, 6.616], [3.774, 6.914, 6.046], [8.401, 3.038, 9.496], [2.428, 3.151, 12.745], [3.517, 2.209, 11.972], [7.532, 3.424, 6.558], [4.863, 5.897, 11.993], [3.947, 5.738, 8.797], [5.308, 9.598, 5.685], [4.627, 8.132, 5.334], [0.841, 7.464, 6.437], [4.285, 0.281, 5.268], [7.55, 1.799, 10.102], [7.12, 10.33, 11.709], [9.529, 0.127, 10.468], [9.926, 3.001, 11.837], [4.343, 5.45, 5.581], [10.257, 6.888, 9.065], [5.88, 6.676, 10.965], [7.868, 4.465, 10.013], [2.728, 7.43, 12.113], [2.598, 4.741, 12.476], [2.946, 5.755, 10.068], [8.94, 1.799, 12.341], [1.712, 0.873, 5.203], [1.968, 8.848, 12.272], [9.253, 4.444, 12.197], [4.988, 2.535, 23.867], [10.4, 2.625, 21.774], [3.437, -0.062, 21.894], [10.189, 7.781, 25.822], [10.554, 6.337, 18.482], [11.485, 2.53, 25.45], [3.574, 7.782, 24.349], [6.237, 2.53, 25.451], [7.709, 9.53, 24.06], [2.714, 7.669, 20.21], [4.246, 8.846, 19.894], [10.238, 6.029, 23.864], [10.706, 9.376, 21.889], [10.188, 0.783, 25.822], [11.485, 6.03, 25.45], [11.487, 9.529, 25.451], [8.822, 0.78, 24.346], [7.772, 0.771, 20.445], [3.854, 7.784, 22.202], [5.443, 2.819, 21.288], [10.071, 4.023, 14.888], [10.237, 9.529, 23.864], [4.94, 7.783, 25.825], [8.035, 7.816, 20.37], [9.23, 6.07, 20.05], [4.939, 4.287, 25.826], [3.573, 4.283, 24.35], [2.735, 4.197, 20.585], [6.901, 9.504, 20.125], [2.13, 4.28, 25.872], [4.939, 0.784, 25.824], [10.189, 4.282, 25.822], [2.46, 6.032, 24.061], [10.753, 9.43, 16.381], [10.239, 2.531, 23.863], [7.382, 7.78, 25.87], [3.285, 0.82, 19.258], [7.711, 2.53, 24.061], [1.364, 2.419, 20.134], [6.237, 9.53, 25.451], [5.144, 6.039, 21.815], [4.35, 3.441, 19.736], [7.381, 0.78, 25.872], [9.176, 4.269, 22.222], [2.46, 2.531, 24.062], [2.46, 9.532, 24.062], [8.824, 4.28, 24.346], [9.412, 2.878, 19.862], [3.572, 0.782, 24.35], [10.439, 5.841, 21.766], [6.399, 4.578, 21.474], [8.822, 7.781, 24.347], [5.277, 9.337, 21.526], [3.863, 4.463, 22.263], [9.162, 7.698, 22.194], [4.988, 9.532, 23.866], [6.236, 6.03, 25.45], [7.709, 6.03, 24.059], [4.989, 6.033, 23.866], [11.68, 4.212, 22.037], [0.499, 0.989, 14.53], [2.131, 7.781, 25.874], [5.035, 4.021, 15.41], [5.979, 0.787, 21.694], [10.432, 9.574, 18.626], [9.402, 9.374, 20.405], [1.214, 7.674, 21.679], [2.131, 0.78, 25.874], [11.498, 0.809, 22.071], [7.381, 4.279, 25.872], [3.337, 2.279, 21.567], [1.365, 9.855, 20.105], [3.973, 7.203, 17.711], [9.252, 7.968, 18.34], [10.604, 6.42, 16.291], [2.736, 10.199, 11.815], [8.933, 1.005, 22.101], [8.219, 5.071, 16.722], [3.115, 3.103, 17.181], [1.285, 5.675, 19.964], [1.319, 7.859, 18.584], [5.752, 9.344, 17.489], [2.733, 0.15, 15.855], [2.693, 5.388, 15.783], [6.179, 7.044, 16.143], [10.051, 2.474, 18.2], [1.596, 8.97, 13.855], [10.717, 4.129, 17.941], [6.842, 2.362, 19.897], [6.476, 7.595, 21.677], [9.166, 0.673, 18.801], [1.268, 10.18, 15.223], [6.313, 5.694, 14.472], [2.5, 0.923, 20.735], [6.593, 6.953, 18.933], [11.213, 1.293, 17.611], [5.603, 7.681, 17.632], [3.375, 3.863, 15.729], [7.55, 4.442, 19.515], [9.374, 5.426, 15.532], [3.819, 6.01, 20.238], [8.806, 2.54, 17.086]]}, "run_times": ["melt and quench of 2 cells with the learned potential PET-MAD, 64 runs (174 atoms): 2,402 to 5,936 s each on 4 vCPUs (AMD EPYC, Intel Xeon).", "r²SCAN relaxation, 128 runs (174 atoms): 200 to 1,229 s each on 16 vCPUs (AMD EPYC, Intel Xeon).", "HSE06 single point, 3 runs (174 atoms): 1,116 to 1,695 s each on 16 vCPUs (Intel Xeon)."]}